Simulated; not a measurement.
{"formula": "Sn2TeSe", "space_group": "R-3m", "property": "electric field gradients and quadrupole couplings", "method": {"name": "r²SCAN+rVV10", "program": "dft", "known_error": "These runs use's own PAW data, which differ from the ground state's."}, "notes": ["The gradients are for atoms at rest. Vzz is the tensor's principal value of largest size.", "Spin–orbit coupling is left out, which can move the gradients at and beside Sn and Te. In our tests it moved some heavy elements' by next to nothing, and Bi's in Bi₂Se₃ by over half.", "The remaining notes are on the crystal's structure and ground state.", "The ground state's two gaps alone don't show whether spin–orbit coupling has inverted the bands."], "caution": "Some of these results are doubtful; see the notes after them.", "values": {"sites": {"Sn": {"Vzz_1e21_V_per_m2": -0.14, "asymmetry": 0.0}, "Te": {"Vzz_1e21_V_per_m2": 5.04, "asymmetry": 0.0}, "Se": {"Vzz_1e21_V_per_m2": -3.78, "asymmetry": 0.0, "Vzz_axis": "along c"}}}, "structure": {"cell": {"a": 4.359, "c": 21.273}, "sites": [["Sn", "6c", 0, 0, 0.2445], ["Te", "3a", 0, 0, 0], ["Se", "3b", 0, 0, 0.5]], "relaxed_in": "r²SCAN+rVV10", "starting_structure": "a calculated one from the Alexandria database"}, "ground_state": {"method": "r²SCAN+rVV10", "program": "dft", "energy_above_hull_meV_per_atom": null, "magnetic_order": "none"}, "notes_on_the_results": {"notes": ["By Löwdin's projections in the DFT code, Se's p orbital along the axis of Vzz holds 1.53 electrons, and the two across it 1.48 each on average. These counts move charge from anions to cations, so they compare only between sites with like neighbours, and to about 0.03 electron. In our tests an imbalance of under 0.2 electron followed the gradient poorly.", "At Sn and Te, a coarser mesh of k-points may change the gradient by up to a quarter, or by 0.04 × 10²¹ V/m² where it is small.", "The remaining notes are on the crystal's structure and ground state.", "The ground state's bands, in r²SCAN+rVV10, touch or overlap only slightly, and that functional can close a real gap.", "We don't give the energy above the hull, which is in doubt."]}, "run_times": {"this_property": ["r²SCAN+rVV10 single point with electric field gradients (4 atoms, 8,788 k-points): 68 s on 4 vCPUs (Intel Xeon).", "r²SCAN+rVV10 single point with electric field gradients on a coarser k-mesh as a check (4 atoms, 4,000 k-points): 66 s on 4 vCPUs (Intel Xeon).", "r²SCAN+rVV10 single point (4 atoms, 392 k-points): 10 s on 4 vCPUs (AMD EPYC).", "Together these used 9.6 vCPU-minutes."]}}